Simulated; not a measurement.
{"formula": "VRu", "space_group": "P2/m", "property": "magnetic ground state among collinear orders", "method": {"name": "r²SCAN", "program": "dft", "known_error": "On metals of V to Ni other than oxides and halides in our tests, it told rightly whether a magnet has a net moment or is an antiferromagnet in 82 of 96, made strong magnets' net moments 14% too large on average, and gave moments to 13 of 22 that have no magnetic order. Its competing phases and elements may have used any of our builds. Put on one zero, their energies agreed within 0.13 meV per atom in nine of ten, but about one magnetic run in fifty ended in another state."}, "notes": ["The moments are spins alone, and a site's is that within a sphere whose radius is about 0.4 of its atom's shortest bond.", "A label such as V2 counts that element's sites, in the structure's order.", "Plain r²SCAN's moments in the antiferromagnetic metals that we tested were about right where the measured ones are large, but 1 to 2 μB too high where those are about 2 μB or less. Plain r²SCAN also gives moments, small or large, to many metals that have no magnetic order."], "caution": "Some of these results are doubtful; see the notes after them.", "structure": {"cell": {"a": 4.305, "b": 2.906, "c": 6.637, "beta": 103.88}, "sites": [["V", "1a", 0, 0, 0], ["V", "2m", 0.3688, 0, 0.6493], ["Ru", "1e", 0.5, 0.5, 0], ["Ru", "2n", 0.1144, 0.5, 0.3134]], "relaxed_in": "r²SCAN", "starting_structure": "a calculated one from the Alexandria database"}, "values": {"magnetic_order": "antiferromagnetic", "kind_of_order_is_decided_in_this_method": true, "net_moment_μB_per_formula_unit": 0.0, "site_moments_μB": {"V2": [0.64, -0.64], "Ru2": [0.07, -0.07]}, "list_of_orders_from_another_structure_or_filling": [{"order": "parallel spins (0.7 to 1.2 μB on V)", "energy_meV_per_magnetic_atom": 0}, {"order": "spins opposed in none of the V–V pairs at 2.81 Å, none at 2.91 Å, all at 3.13 Å and none at 3.22 Å (0.7 to 1.1 μB on V)", "energy_meV_per_magnetic_atom": 8.5}, {"order": "spins opposed in none of the V–V pairs at 2.81 Å, none at 2.91 Å, half at 3.13 Å and all at 3.22 Å (0.7 to 1.1 μB on V)", "energy_meV_per_magnetic_atom": 10.4}, {"order": "spins opposed in none of the V–V pairs at 2.81 Å, all at 2.91 Å, all at 3.13 Å and none at 3.22 Å", "energy_meV_per_magnetic_atom": 46}, {"order": "spins opposed in all of the V–V pairs at 2.81 Å, none at 2.91 Å, none at 3.13 Å and all at 3.22 Å", "energy_meV_per_magnetic_atom": 59}]}, "ground_state": {"method": "r²SCAN", "program": "dft", "energy_above_hull_meV_per_atom": 7}, "notes_on_the_results": {"notes": ["By their coarse meshes of k-points, the list's energies can be several meV off.", "The runs in the list of orders had another structure, spin state or filling of the orbitals than the ground state, so their energies don't measure the coupling of its spins.", "The crystal's relaxation began in space group Amm2 with 6 atoms in the primitive cell, and didn't keep that symmetry.", "Spins are parallel out to 2.91 Å, and opposed in all of the V2–V2 pairs at 3.32 Å and in none at 3.84 Å. The spins form alternating (101) layers, 3.2 Å apart.", "This is the lowest state found from 19 collinear starts. The list's distances and energies, per magnetic atom, are from rougher runs with fewer k-points, on one structure from earlier in the search, far from the final one. The order that ends lowest has none at 2.81 Å, none at 2.91 Å and all at 3.22 Å opposed. With the two compared states relaxed and with the full k-points, this state lies 12.5 meV per magnetic atom below parallel spins. The list leaves out further states, from +53 up. The atoms that count as magnetic here are 2/3 of the V.", "This order ends lower than any in the list, after a relaxation that strains the crystal by up to 4.5% and shifts atoms by up to 0.13 Å.", "Parallel spins gain 14.5 meV per magnetic atom when they are relaxed from this order's own structure. The comparison of the orders is with that state, on a finer k-mesh than the other final runs', on whose own mesh it lies 12.7 meV per magnetic atom above this one."]}}